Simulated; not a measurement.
{"material": "amorphous SiO₂/largely crystalline HfO₂ with an oxide layer of 75% V and 25% Mg", "family": "dipole layers between amorphous silica and largely crystalline hafnia", "design": {"dopant": "Mg", "codopant": "V", "share": 75}, "added_cations_1e14_per_cm2": {"Mg": 1.81, "V": 5.44}, "method": "Learned potentials made this structure. NEP89 quenched the two films, and PET-MAD relaxed them, and then, with every mass set to 25 u, melted the middle of the stack at 5000 K, held it at 3200 K for 4.5 ps, cooled it to 1400 K in 9 ps and then to 100 K, and relaxed it. r²SCAN at 500 eV (PAW, Γ point, dipole correction) then relaxed it for up to 12 steps, towards 0.12 eV/Å. Atoms tagged 0 stayed where the potentials put them, and those tagged 2 moved as one body. The undoped stacks' and crystalline oxides' values were calculated beforehand in the DFT code, with the same PAW files. A threshold shift is the vacuum step of a blank, which is the same stack with a layer of HfO₂, less this stack's.", "check_against_measurements": "This method missed its check: for six elements, differences between mean shifts were 0.32 V off, where 0.25 was allowed and predicting no change gives 0.44. That supports a large change's direction, and not its size. The other quantities are unchecked. No measured shift was compared for V.", "limits": "There is no silicon channel, gate metal or fixed charge, and the layer was put at the interface by hand. The potentials have no explicit long-range electrostatics. PET-MAD's energies favour large dipoles more than r²SCAN's do, so it probably exaggerates differences between layers. The slab's free faces can set its gap. The melt's height is fixed by an assumed volume for each oxide, which the added thickness mostly repeats.", "note": "This is one small glass. Its step scatters from glass to glass by 0.6 to 1.2 V, depending on the layer, so only the mean of many is a prediction. A state's shares are as the DFT code divides it among the atoms, and another division would give other shares.", "zero_of_the_shifts": "The blank only adds HfO₂ to HfO₂, which should shift nothing, yet its vacuum step lies 0.26 ± 0.05 V from that of the stack with no layer, for an unknown cause. So the zero of these shifts is unsure by about that much, and those from the blank were mostly more negative than the measured ones. This layer's mean shift is negative from the blank and positive from the stack with no layer, so the calculation doesn't show which way it moves a threshold.", "threshold_shift_of_all_cells_V": {"mean": -0.154, "standard_error": 0.07, "cells": 122, "mean_from_the_stack_with_no_layer": 0.121}, "r2SCAN": {"vacuum_step_hafnia_less_silica_eV": -2.737, "slab_gap_eV": 1.985, "highest_filled_state_shares": {"O": 0.96, "Si": 0.03, "Hf": 0.0, "V": 0.0, "Mg": 0.01}, "lowest_empty_state_shares": {"O": 0.26, "Si": 0.0, "Hf": 0.04, "V": 0.69, "Mg": 0.01}, "threshold_shift_V": 1.853, "largest_force_left_eV_per_angstrom": 0.062, "dopants": {"Mg": {"effective_coordination_number": 4.3, "oxygen_bond_angstrom": 2.032, "share_of_its_oxygens_on_Si": 0.11, "share_of_its_oxygens_on_Hf": 0.44}, "V": {"effective_coordination_number": 3.91, "oxygen_bond_angstrom": 1.73, "share_of_its_oxygens_on_Si": 0.29, "share_of_its_oxygens_on_Hf": 0.46}}, "Si_O_Si_bridges": 44, "oxygens_on_one_Si": 8, "O_O_bonds": 0}, "structure_from_the_learned_potentials": {"cell_angstrom": [10.5, 10.5, 30.0], "elements": "O Si O O O O Si O O O Si O O Si O O Si Si Si O O Si O O O Si Si O Si O O O Si O O Si Si O O Si O Si O Si O O O O Si Si O O Si O O Si O O Si O O O O O O O Si O O O Si O O O Hf O O O O O Hf O O Hf O O Hf O O O Hf O O O Hf O O O Hf O Hf O O O O O O O O O O O Hf O O Hf Hf Hf O O Hf O O Hf Hf Hf Hf Hf Hf Hf O O O Hf Hf Hf O O O O O O Hf O O V O O O O O O O O O O V Mg O O O O Mg V V V O O V", "tags": "0100100010110011011101001011001101001001100010000001001000010111011011111122122211121122122121122121112221121222221121222221212221111111211112121111111111111111111111111", "positions_angstrom": [[7.891, 5.193, 6.601], [9.322, 1.977, 10.691], [6.822, 0.282, 8.331], [1.609, 0.13, 8.281], [1.67, 1.86, 10.567], [0.536, 1.276, 6.16], [8.693, 3.921, 7.265], [8.406, 7.182, 8.302], [3.723, 8.212, 10.093], [0.491, 7.145, 8.194], [8.715, 4.698, 10.359], [7.817, 1.809, 10.13], [2.058, 3.404, 5.651], [9.74, 7.282, 9.241], [9.565, 6.063, 10.312], [7.57, 9.937, 12.64], [4.563, 2.6, 8.539], [1.98, 6.274, 11.952], [3.472, 3.967, 12.938], [7.184, 4.816, 10.866], [5.439, 8.671, 8.034], [9.883, 7.972, 11.932], [3.94, 5.146, 5.512], [1.858, 6.798, 5.921], [2.14, 4.696, 12.387], [4.308, 0.776, 6.211], [5.736, 5.423, 11.29], [7.269, 5.159, 18.087], [6.03, 9.64, 9.184], [7.02, 7.79, 6.128], [4.794, 4.217, 17.198], [3.032, 0.05, 11.529], [7.302, 1.797, 8.597], [9.984, 8.464, 10.337], [4.41, 7.724, 5.766], [0.564, 7.515, 6.598], [9.038, 10.475, 13.0], [9.622, 7.086, 5.97], [4.414, 2.258, 5.462], [3.13, 1.653, 11.198], [0.482, 6.849, 12.308], [1.221, 1.483, 9.084], [6.127, 2.892, 8.637], [3.434, 6.524, 6.248], [4.862, 4.474, 12.269], [3.928, 3.719, 7.585], [5.436, 10.142, 5.854], [4.317, 1.161, 7.802], [8.194, 6.815, 6.722], [3.628, 3.622, 5.996], [8.135, 2.38, 7.313], [2.908, 7.112, 12.941], [0.884, 2.815, 6.58], [3.536, 6.479, 7.858], [10.12, 1.436, 9.378], [1.424, 10.497, 6.659], [8.848, 4.271, 8.826], [2.868, 0.084, 5.923], [5.616, 8.594, 6.417], [9.509, 3.53, 11.152], [0.703, 9.109, 6.341], [8.356, 7.532, 12.239], [3.356, 2.384, 12.604], [4.957, 10.42, 10.052], [10.112, 3.799, 6.492], [4.028, 2.426, 10.061], [3.592, 6.686, 9.498], [1.507, 2.741, 8.096], [6.846, 8.737, 10.299], [10.127, 9.268, 12.909], [4.111, 9.456, 11.062], [2.262, 6.227, 10.328], [2.762, 6.049, 20.764], [1.548, 3.785, 19.674], [10.175, 0.631, 23.008], [8.427, 10.015, 22.722], [6.411, 7.594, 17.059], [6.675, 9.693, 24.533], [8.426, 7.291, 22.529], [8.423, 2.041, 22.522], [2.851, 7.994, 17.574], [4.053, 9.625, 17.683], [6.006, 6.794, 12.069], [4.924, 8.545, 24.111], [10.34, 8.782, 20.905], [3.428, 4.096, 14.575], [1.424, 8.547, 24.114], [1.424, 4.768, 22.724], [1.803, 8.872, 19.208], [4.924, 10.016, 22.719], [8.424, 3.292, 24.108], [0.525, 5.833, 15.514], [8.425, 4.766, 22.722], [4.161, 6.691, 18.541], [8.596, 7.898, 20.539], [3.176, 2.0, 24.478], [3.179, 7.251, 24.486], [9.514, 10.349, 17.084], [6.674, 5.88, 23.013], [3.303, 1.254, 20.791], [3.109, 4.898, 18.837], [10.321, 0.864, 20.882], [4.922, 4.768, 22.723], [6.671, 7.252, 24.481], [6.674, 2.0, 24.476], [9.562, 2.956, 19.403], [6.584, 10.336, 16.84], [4.921, 7.292, 22.526], [6.264, 5.646, 15.228], [4.922, 2.042, 22.522], [10.171, 1.999, 24.481], [1.424, 10.017, 22.721], [3.174, 0.631, 23.007], [1.421, 7.294, 22.532], [7.226, 6.101, 20.551], [8.549, 4.705, 19.541], [8.426, 8.544, 24.112], [1.226, 7.203, 20.312], [3.173, 9.693, 24.534], [1.421, 2.044, 22.524], [4.923, 3.292, 24.108], [10.176, 9.691, 24.537], [10.172, 7.249, 24.49], [0.044, 9.989, 19.122], [10.174, 5.882, 23.016], [8.36, 1.568, 20.398], [1.423, 3.294, 24.11], [6.676, 0.629, 23.006], [3.173, 5.882, 23.015], [7.98, 8.927, 17.528], [9.914, 6.108, 20.665], [3.819, 7.312, 15.831], [6.596, 0.801, 20.968], [0.531, 3.307, 17.788], [6.1, 6.58, 18.845], [5.188, 2.273, 20.437], [6.674, 4.44, 24.536], [5.749, 3.009, 15.166], [7.161, 3.224, 20.18], [7.006, 8.322, 19.309], [9.915, 5.062, 17.858], [10.174, 4.44, 24.538], [1.531, 2.006, 20.44], [3.172, 4.44, 24.538], [8.954, 0.67, 14.482], [5.638, 7.154, 15.468], [4.865, 5.776, 9.957], [6.257, 8.164, 14.371], [0.137, 2.18, 16.128], [1.578, 6.44, 18.373], [4.033, 1.475, 16.269], [8.086, 2.408, 16.626], [2.283, 3.888, 17.245], [1.248, 8.036, 16.39], [9.558, 1.122, 12.015], [5.276, 1.396, 18.639], [6.75, 8.404, 12.06], [2.165, 7.063, 14.705], [9.574, 8.044, 18.671], [1.026, 1.254, 18.63], [5.1, 9.113, 12.275], [4.478, 4.005, 19.913], [6.845, 4.132, 16.431], [4.31, 3.249, 15.87], [10.484, 6.663, 16.802], [5.028, 0.441, 17.279], [8.514, 10.33, 19.344], [9.052, 7.466, 16.337], [9.205, 1.296, 16.07]]}, "structure_after_r2SCAN": {"cell_angstrom": [10.5, 10.5, 30.0], "elements": "O Si O O O O Si O O O Si O O Si O O Si Si Si O O Si O O O Si Si O Si O O O Si O O Si Si O O Si O Si O Si O O O O Si Si O O Si O O Si O O Si O O O O O O O Si O O O Si O O O Hf O O O O O Hf O O Hf O O Hf O O O Hf O O O Hf O O O Hf O Hf O O O O O O O O O O O Hf O O Hf Hf Hf O O Hf O O Hf Hf Hf Hf Hf Hf Hf O O O Hf Hf Hf O O O O O O Hf O O V O O O O O O O O O O V Mg O O O O Mg V V V O O V", "tags": "0100100010110011011101001011001101001001100010000001001000010111011011111122122211121122122121122121112221121222221121222221212221111111211112121111111111111111111111111", "positions_angstrom": [[7.891, 5.193, 6.601], [9.342, 1.99, 10.662], [6.822, 0.282, 8.331], [1.609, 0.13, 8.281], [1.689, 1.79, 10.576], [0.536, 1.276, 6.16], [8.693, 3.921, 7.265], [8.406, 7.182, 8.302], [3.744, 8.204, 10.125], [0.491, 7.145, 8.194], [8.788, 4.708, 10.351], [7.829, 1.823, 10.133], [2.058, 3.404, 5.651], [9.74, 7.282, 9.241], [9.646, 6.06, 10.304], [7.737, 9.992, 12.647], [4.563, 2.6, 8.539], [2.125, 6.328, 11.955], [3.674, 3.968, 12.919], [7.281, 4.863, 10.875], [5.439, 8.671, 8.034], [10.008, 7.969, 11.89], [3.94, 5.146, 5.512], [1.858, 6.798, 5.921], [2.346, 4.839, 12.629], [4.308, 0.776, 6.211], [5.852, 5.507, 11.235], [8.168, 5.136, 17.937], [6.03, 9.64, 9.184], [7.02, 7.79, 6.128], [5.64, 4.232, 17.026], [3.102, 0.038, 11.617], [7.302, 1.797, 8.597], [10.038, 8.478, 10.306], [4.41, 7.724, 5.766], [0.564, 7.515, 6.598], [9.232, 10.48, 12.957], [9.622, 7.086, 5.97], [4.414, 2.258, 5.462], [3.157, 1.625, 11.2], [0.607, 6.845, 12.248], [1.221, 1.483, 9.084], [6.127, 2.892, 8.637], [3.434, 6.524, 6.248], [4.982, 4.481, 12.137], [3.928, 3.719, 7.585], [5.436, 10.142, 5.854], [4.317, 1.161, 7.802], [8.194, 6.815, 6.722], [3.628, 3.622, 5.996], [8.135, 2.38, 7.313], [3.076, 7.331, 12.758], [0.884, 2.815, 6.58], [3.536, 6.479, 7.858], [10.12, 1.461, 9.343], [1.424, 10.497, 6.659], [8.848, 4.271, 8.826], [2.868, 0.084, 5.923], [5.616, 8.594, 6.417], [9.564, 3.532, 11.142], [0.703, 9.109, 6.341], [8.476, 7.553, 12.201], [3.389, 2.417, 12.579], [4.957, 10.393, 10.069], [10.112, 3.799, 6.492], [4.029, 2.412, 10.059], [3.669, 6.686, 9.483], [1.507, 2.741, 8.096], [6.915, 8.781, 10.297], [10.295, 9.262, 12.856], [4.158, 9.424, 11.122], [2.41, 6.11, 10.352], [3.75, 6.002, 20.623], [2.518, 3.718, 19.533], [11.173, 0.603, 22.843], [9.425, 9.987, 22.556], [7.245, 7.572, 16.929], [7.673, 9.665, 24.368], [9.424, 7.263, 22.364], [9.421, 2.014, 22.357], [3.75, 7.957, 17.451], [4.956, 9.583, 17.449], [6.091, 6.841, 12.092], [5.922, 8.518, 23.946], [11.315, 8.737, 20.747], [3.978, 4.004, 14.537], [2.422, 8.519, 23.949], [2.422, 4.741, 22.559], [2.775, 8.842, 19.099], [5.922, 9.988, 22.554], [9.422, 3.264, 23.943], [1.43, 5.871, 15.436], [9.423, 4.738, 22.557], [5.075, 6.66, 18.398], [9.582, 7.865, 20.376], [4.174, 1.972, 24.313], [4.177, 7.223, 24.321], [10.328, 10.368, 16.95], [7.672, 5.852, 22.848], [4.291, 1.208, 20.639], [4.061, 4.83, 18.66], [11.309, 0.822, 20.716], [5.92, 4.74, 22.558], [7.669, 7.224, 24.316], [7.672, 1.972, 24.311], [10.514, 2.915, 19.242], [7.496, 10.293, 16.674], [5.919, 7.265, 22.361], [7.098, 5.676, 15.056], [5.92, 2.014, 22.357], [11.169, 1.971, 24.316], [2.422, 9.989, 22.556], [4.172, 0.603, 22.842], [2.419, 7.267, 22.367], [8.185, 6.048, 20.418], [9.476, 4.663, 19.372], [9.424, 8.517, 23.947], [2.206, 7.151, 20.175], [4.171, 9.665, 24.369], [2.419, 2.016, 22.359], [5.921, 3.264, 23.943], [11.174, 9.664, 24.372], [11.17, 7.222, 24.325], [1.005, 9.932, 18.942], [11.172, 5.854, 22.851], [9.342, 1.517, 20.237], [2.421, 3.267, 23.945], [7.674, 0.601, 22.841], [4.171, 5.855, 22.85], [8.872, 8.872, 17.374], [10.888, 6.069, 20.512], [4.572, 7.192, 15.692], [7.574, 0.774, 20.81], [1.427, 3.221, 17.615], [7.008, 6.531, 18.728], [6.166, 2.238, 20.266], [7.672, 4.413, 24.371], [6.468, 3.136, 14.898], [8.125, 3.17, 20.015], [7.973, 8.246, 19.153], [10.832, 5.017, 17.73], [11.172, 4.412, 24.373], [2.521, 1.942, 20.26], [4.17, 4.413, 24.373], [9.368, 0.671, 14.457], [6.393, 7.128, 15.381], [5.023, 5.872, 9.885], [6.786, 8.214, 14.26], [0.793, 2.21, 15.959], [2.508, 6.383, 18.246], [4.974, 1.459, 16.096], [8.761, 2.391, 16.624], [3.187, 3.781, 17.11], [2.066, 8.09, 16.368], [9.68, 1.138, 11.964], [6.177, 1.323, 18.487], [6.887, 8.448, 12.055], [2.867, 7.197, 14.622], [10.546, 8.006, 18.491], [1.97, 1.209, 18.44], [5.244, 9.172, 12.294], [5.478, 3.982, 19.723], [7.623, 4.137, 16.266], [5.07, 3.259, 15.701], [11.347, 6.66, 16.729], [5.939, 0.41, 17.093], [9.484, 10.233, 19.262], [9.89, 7.407, 16.213], [9.859, 1.302, 15.978]]}, "run_times": ["melt and quench of 2 cells with the learned potential PET-MAD, 64 runs (169 atoms): 4,422 to 5,879 s each on 4 vCPUs (AMD EPYC).", "r²SCAN relaxation, 128 runs (169 atoms): 109 to 1,428 s each on 16 vCPUs (AMD EPYC, Intel Xeon).", "HSE06 single point, 4 runs (169 atoms): 686 to 1,022 s each on 16 vCPUs (AMD EPYC)."]}